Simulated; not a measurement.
{"formula": "Fe2NiIr", "space_group": "I4/mmm", "property": "Bader charges", "method": {"name": "r²SCAN, with Bader's analysis of the density", "program": "our DFT code", "known_error": "In our tests on over 100 crystals, our DFT code's and VASP's mean charges of an element differed by 0.01 e in the median, and by about 0.3 e at most, in perchlorates, where our DFT code's match a calculation with all the electrons."}, "notes": ["A Bader charge is not an oxidation state: in a salt it's usually smaller, and in an alloy it also counts how the atoms share the space.", "Our own script averages the atoms' charges, and gives any maximum of the density on a bond between two like atoms of a non-metal or metalloid to those atoms.", "Electrons between the atoms, as in an electride, count as an atom's unless the density has a maximum there.", "The values leave out spin–orbit coupling.", "The remaining notes are on the crystal's structure and ground state.", "r²SCAN puts the magnetic metals Cr, Fe and Co too low in energy beside many of their compounds, so one that has been made can seem unstable, most of all where that element is among its competing phases.", "r²SCAN can give a metal moments that are too large, or that the real one lacks, and can choose the wrong order."], "caution": "The crystal's structure or ground state is in some doubt; see the notes after the results.", "values": {"mean_charges_e": {"Fe": 0.6, "Ni": -0.13, "Ir": -1.07}, "mean_basin_volumes_Å3": {"Fe": 10.0, "Ni": 11.2, "Ir": 18.1}}, "structure": {"cell": {"a": 3.77, "c": 6.936}, "sites": [["Fe", "4d", 0, 0.5, 0.25], ["Ni", "2a", 0, 0, 0], ["Ir", "2b", 0, 0, 0.5]], "relaxed_in": "r²SCAN", "starting_structure": "a calculated one from the Alexandria database"}, "ground_state": {"method": "r²SCAN", "program": "our DFT code", "energy_above_hull_meV_per_atom": 57, "magnetic_order": "antiferromagnetic"}, "notes_on_the_results": {"notes": ["The remaining notes are on the crystal's structure and ground state.", "Against the structure on which the magnetic orders were first compared, the lowest one's relaxation strains the crystal by up to 2.6%."]}, "run_times": {"this_property": ["Our DFT code, r²SCAN single point with Bader charges (4 atoms, 4,608 k-points, spin-polarised): 2.8 min on 4 vCPUs (Intel Xeon)."]}}